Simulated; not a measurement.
{"formula": "YNi", "space_group": "Pnma", "property": "electron–phonon coupling and superconductivity", "method": {"name": "Harmonic phonons and their coupling to the electrons by linear response in r²SCAN, without spin–orbit coupling, and then the isotropic Eliashberg equations, with an assumed μ* of 0.13, the conventional value (arXiv:cond-mat/9604124), which we take at the phonons' root mean square energy", "program": "dft", "known_error": "In our tests on 39 superconductors it gave 0.3 to 5.5 times the measured transition temperature, and typically 1.3 times, on 20 its λ was typically 1.5 times the value inferred from experiment, and a few metals that hardly superconduct, or don't, got transitions of up to 12 K."}, "notes": ["The mesh of phonons stands for a supercell 12 Å wide. The electrons' smearing of 0.4 eV, with which the phonons were calculated, can hide a weak charge-density wave. For the sums over the Fermi surface, the phonons and their coupling were interpolated onto a much denser mesh.", "In our test, V and two compounds of Ni got three to five times their measured transitions, and other crystals that are rich in V, Cr or Ni may too.", "A transition temperature of zero means that none was found down to 0.1 K.", "Our own script gets the gap at 0 K, which is Δ and not 2Δ, from the isotropic transition by Mitrović's fit, the coherence length from that gap, and the penetration depth from λ and the plasma energy, as means over directions for a crystal without defects."], "caution": "Some of these results are doubtful; see the notes after them.", "structure": {"cell": {"a": 7.184, "b": 4.072, "c": 5.493}, "sites": [["Y", "4c", 0.1803, 0.25, 0.1322], ["Ni", "4c", 0.035, 0.25, 0.6182]], "relaxed_in": "r²SCAN", "starting_structure": "a measured one from the Crystallography Open Database"}, "values": {"electron_phonon_coupling_lambda": 0.37, "lambda_by_the_element_that_moves": {"Y": 0.2, "Ni": 0.18}, "three_lowest_branches_share_of_lambda_percent": 31, "most_strongly_coupled_share_of_the_zone_that_gives_half_of_lambda_percent": 42, "superconducting_temperature_K": 0.12, "superconducting_temperature_at_other_mu_star_K": {"0.10": 0.34, "0.16": 0}, "superconducting_temperature_anisotropic_K": 0.13, "superconducting_temperature_by_mcmillans_formula_K": 0.15, "superconducting_temperature_by_allen_and_dynes_formula_K": 0.15, "superconducting_gap_meV": 0.019, "london_penetration_depth_nm": 65, "coherence_length_nm": 3000, "sommerfeld_coefficient_with_phonon_enhancement_mJ_per_K2_per_mol_of_formula_units": 4.5, "states_of_both_spins_at_fermi_level_per_eV_per_atom": 0.69, "plasma_energy_eV": 3.6, "root_mean_square_fermi_speed_1e6_m_per_s": 0.38, "coupling_weighted_logarithmic_mean_phonon_energy_meV": 12, "coupling_weighted_root_mean_square_phonon_energy_meV": 14, "lambda_times_mean_square_phonon_energy_meV2": 78, "phonon_energy_below_which_half_of_lambda_lies_meV": 13, "highest_phonon_energy_meV": 24}, "ground_state": {"method": "r²SCAN", "program": "dft", "energy_above_hull_meV_per_atom": 0, "magnetic_order": "none"}, "notes_on_the_results": {"notes": ["The anisotropic transition temperature is from equations that let the gap vary over the Fermi surface, and follow the density of states away from the Fermi level. At a quarter of that temperature, the middle 90% of the states at the Fermi level have gaps of 0.015 to 0.024 meV, a spread of 45% of their mean. With a transition under 1 K, that spread is unsure, and isn't among the values.", "With an eighth of the points on the mesh for the Fermi surface, λ comes out within 1%, and the transition within 0.1 K. The full mesh's density of states is within 3% of the converged one. The phonons' own mesh wasn't refined. At q = (0, 0.5, 0), q = (0, 0.5, 0.5), q = (0.5, 0, 0), q = (0.5, 0, 0.5), q = (0.5, 0.5, 0) and q = (0.5, 0.5, 0.5) in the reciprocal axes of the cell that is given, where a distortion would double the primitive cell, the phonons are merely interpolated, so an instability there could be missed."]}, "run_times": {"this_property": ["r²SCAN single point, 2 runs (8 atoms): 8 s (72 k-points) and 22 s (540 k-points) on 4 vCPUs (AMD EPYC).", "r²SCAN relaxation (8 atoms, 240 k-points, 2 steps): 7 s on 16 vCPUs (AMD EPYC).", "r²SCAN DFPT electron–phonon coupling with its ground state, Boltzmann resistivity and Eliashberg equations (8 atoms, 324 k-points, 12-point q-mesh, 6,144-point fine k- and q-mesh): 13 min on 60 vCPUs (Intel Xeon).", "Together these used 13 vCPU-hours."]}}